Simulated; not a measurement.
{"formula": "CaIrGa2Al2", "space_group": "Pmma", "property": "Mössbauer parameters", "of": {"nucleus": "193Ir"}, "method": {"name": "r²SCAN", "program": "dft", "known_error": "These runs use's own PAW data, which differ from the ground state's."}, "notes": ["Spin–orbit coupling is left out, which can move the gradients at and beside Ir. In our tests it moved some heavy elements' by next to nothing, and Bi's in Bi₂Se₃ by over half.", "Where the asymmetry is near 1, the signs and Vzz's axis say little."], "values": {"sites": {"Ir": {"isomer_shift_mm_per_s": 0.6, "quadrupole_splitting_mm_per_s": 0.22, "Vzz_1e21_V_per_m2": 1.22, "asymmetry": 0.98}}}, "structure": {"cell": {"a": 7.944, "b": 4.015, "c": 6.891}, "sites": [["Ca", "2e", 0.25, 0, 0.3907], ["Ir", "2e", 0.25, 0, 0.8142], ["Ga", "4j", 0.0533, 0.5, 0.6969], ["Al", "2a", 0, 0, 0], ["Al", "2f", 0.25, 0.5, 0.0435]], "relaxed_in": "r²SCAN", "starting_structure": "a calculated one from the Open Quantum Materials Database"}, "ground_state": {"method": "r²SCAN", "program": "dft", "energy_above_hull_meV_per_atom": 113, "magnetic_order": "none"}, "notes_on_the_results": {"notes": ["The parameters are for atoms at rest. Velocities are for the γ ray of 73 keV. The splitting has the sign of eQVzz, for the ground level's tabulated quadrupole moment Q of +751 mb (Stone, IAEA, INDC(NDS)-0833, 2021).", "At Ir, a coarser mesh of k-points changes the quadrupole splitting by 0.04 mm/s.", "At Ir the asymmetry is so near 1 that the quadrupole splitting and Vzz have no sign.", "By Löwdin's projections in the DFT code, Ir's d orbitals hold 8.19 electrons, and dxy + dx²−y² − (dxz + dyz)/2 − dz² is +0.03, with z along the axis of Vzz. These counts move charge from anions to cations, so they compare only between sites with like neighbours, and to about 0.03 electron. A positive imbalance makes Vzz more positive, but uneven p orbitals, which aren't counted, often outweigh it.", "The isomer shift is against Ir metal, from the density at the nucleus by a straight line that is fitted to the measured shifts of 7 sites. So few sites make the known error itself unsure, and five of them are complex ions, which we calculated in salts of our own choice."]}, "run_times": {"this_property": ["r²SCAN single point with electric field gradients (12 atoms, 840 k-points): 62 s on 4 vCPUs (Intel Xeon).", "r²SCAN single point with electric field gradients on a coarser k-mesh as a check (12 atoms, 400 k-points): 67 s on 4 vCPUs (Intel Xeon).", "r²SCAN single point (12 atoms, 400 k-points): 36 s on 4 vCPUs (AMD EPYC).", "Together these used 11 vCPU-minutes."]}}